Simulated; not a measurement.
{"material": "a (001) superlattice of anatase TiO₂ and SnO₂, with 2 and 2 planes of cations in turn, stress-free", "wanted": "its permittivity, soft modes and gap, as a capacitor's dielectric", "series": ["a (001) superlattice of anatase TiO₂ and SnO₂, stress-free: the number of planes of each changes", "a (001) superlattice of anatase TiO₂ and another oxide, with 2 and 2 planes of cations in turn, stress-free: that oxide changes", "a (hkl) superlattice of anatase TiO₂ and SnO₂, with 2 and 2 planes of cations in turn, stress-free: the layers' plane changes"], "method": "Plane-wave PAW DFT in VASP 6.6.1 (a patched build, r10), at 0 K and without spin, in a neutral periodic cell, Ti₄Sn₄O₁₆. It has a cutoff of 600 eV, mostly the GW potentials, a correction for Pulay stress, and 8 k-points, moved a quarter of a step off Γ. The learned potential PET-MAD searched for distortions from 34 shaken starts, and PBEsol relaxed its lowest minimum. Each functional relaxed the atoms and the lattice itself, and went on downhill wherever a vibration at Γ was unstable, alone or with a strain, whose stiffness was taken from the learned potential. So only distortions with this cell's period were tried. Force constants are by central differences: along all 69 directions in PBEsol, and along the soft and polar ones (16 in r²SCAN+rVV10 and 17 in the LDA) in the others, with PBEsol's between the rest. Optical permittivities and Born charges are by perturbation theory, which VASP doesn't have for meta-GGAs. So each permittivity that is labelled r²SCAN+rVV10 has that functional's structure and forces, but PBEsol's optical part and Born charges on that structure. For fields of 1 MV/cm, the atoms are relaxed at fixed strain under the field's forces on their zero-field Born charges, with the symmetry that the field leaves. Gaps are on a finer mesh through Γ. A hybrid's is for the r²SCAN+rVV10 structure, as PBEsol's gap there plus the hybrid's change from it on a coarse mesh. The dielectric-dependent hybrid is PBE0 with its share of exact exchange set to 1 over PBEsol's mean optical permittivity there.", "definitions": "Permittivities are relative and at fixed strain, for one domain with classical ions at 0 K, and have no part from moving walls, hopping defects or carriers. a, b and c are the conventional axes of the ideal anatase structure, as this cell deforms them. Where it shears them, values along a, b and c are along the three perpendicular directions that lie nearest to them. A mean is a third of the trace. A numerical range is for every force constant being 0.1 eV/Å² stiffer or softer, and a permittivity is given as over a value where a direction that carries a dipole is too flat to resolve. The permittivity between two fields is the change in electric displacement over the change in field, each applied to the relaxed cell. An axis's soft mode is the lowest transverse vibration that gives at least a tenth of the ions' permittivity along it, or else the one that gives most. Where several give about a tenth, a slight change in the forces can change which that is. A negative frequency is an imaginary one. A polar distortion is one that allows a polarisation which the ions on their ideal sites wouldn't, and may be only a dopant's off-centring. Shifts are from the nearest ideal sites, less the anions' mean shift. Their polarisation has no part from the electrons, and includes that of the atoms that move around a dopant or vacancy, which isn't ferroelectricity. Space groups hold within 0.012 Å, and coordinations are Hoppe's effective ones. A cell's framework is the bonds of the cations on Ti's sites, up to 1.3 times each one's mean length. The cell counts as its phase while it keeps most of the ideal framework's bonds, gains few others, and keeps roughly its shape, so it may be tilted, distorted, or rebuilt around a dopant.", "known_errors": ["Against measurements, where the first method is judged by marks that were set beforehand. In these checks alone, a cell with any polar distortion counts as having a 1/ε of 0, since none of the measured crystals is ferroelectric.", "1/ε of rutile, anatase, SnO₂ and GeO₂ at room temperature, in r²SCAN+rVV10, PBEsol and the LDA: 7 values are off by a mean 27%, 31% and 21%, or with signs −23%, −31% and −19% (mark 20%). That misses.", "1/ε of rutile, titanates and BaZrO₃ under 50 K, in r²SCAN+rVV10, PBEsol and the LDA: 6 values are off by a mean 32%, 49% and 31%, or with signs −27%, −49% and −2.7% (mark 20%). That misses.", "1/ε between undoped oxides or their axes, in r²SCAN+rVV10, PBEsol and the LDA: 20 changes are off by 23%, 24% and 26% of their mean size (mark 50%); the sign is right in 20, 20 and 20 of 20 (mark 80%). That passes. Scored again afterwards, with each polar cell's own permittivity: 20 changes are off by 24%, 26% and 26% of their mean size; the sign is right in 20, 19 and 20 of 20.", "SrTiO₃'s permittivity between ±1 MV/cm at room temperature, from a fit that is probably extrapolated, and which of two directions in rutile a field lowers more, in r²SCAN+rVV10, PBEsol and the LDA: 1 value is off by 39%, 54% and 17%, or with signs 39%, 54% and 17% (mark 30%); the sign is right in 1, 1 and 1 of 1 (mark 100%). That misses.", "Undoped oxides' soft modes at room temperature, in r²SCAN+rVV10, PBEsol and the LDA: 11 values are off by a mean 17%, 27% and 15%, or with signs −14%, −27% and −9% (mark 15%). That misses.", "Undoped oxides' lattice constants at room temperature, in r²SCAN+rVV10, PBEsol and the LDA: 12 values are off by a mean 0.2%, 0.3% and 1.2%, or with signs −0.2%, −0.3% and −1.2% (mark 0.5%). That passes.", "Undoped oxides' optical permittivity, which for the first method is PBEsol's on its structure, in r²SCAN+rVV10, PBEsol and the LDA: 7 values are off by a mean 15%, 16% and 15%, or with signs 15%, 16% and 15% (mark 10%). That misses.", "Undoped oxides' gaps, mostly optical ones, in HSE06, the dielectric-dependent hybrid, r²SCAN+rVV10, PBEsol and the LDA: 18 values are off by a mean 8%, 6%, 29%, 42% and 40%, or with signs −2.6%, 3.0%, −29%, −42% and −40% (mark 10%); 11 changes are off by 38%, 20%, 38%, 48% and 43% of their mean size (mark 50%); the sign is right in 10, 11, 10, 9 and 10 of 11 (mark 80%). That passes.", "No superlattice has a check against measurements.", "A ferroelectric cell's permittivity is that of one frozen domain. So a dopant or strain that makes it more polar can lower it here, and yet raise it at room temperature, by bringing the Curie point nearer. No such permittivity has a check against measurements.", "A finer k-mesh moved a soft mode's force constant by up to 0.1 eV/Å² in rutile, anatase and SrTiO₃, which is about 3% of a permittivity of 100, and 30% of one of 1,000. Equivalent axes can differ by as much. Four cases were repeated whole on finer meshes, which moved their gaps by under 1%.", "In the first 63 repeats in Quantum ESPRESSO, with other potentials, PBEsol's 1/ε differed by a median 3%. Soft crystals differed more: KTaO₃'s permittivity was about 330 here and 2,500 there, and BaO's 109 and 75.", "The learned potential slightly favours polar forms. Of the first 135 cells that were searched again from another seed, two ended lower, by 1 and 4 meV per formula unit. "], "static_permittivity_normal_to_the_layers": {"r²SCAN+rVV10": 13.6, "PBEsol": 13.9, "LDA": 13.5}, "static_permittivity_along_a_b_c": {"r²SCAN+rVV10": [64.8, 73.8, 13.6], "PBEsol": [74.6, 105, 13.9], "LDA": [50.3, 58.0, 13.5]}, "mean_static_permittivity": {"r²SCAN+rVV10": 50.7, "PBEsol": 64.6, "LDA": 40.6}, "optical_permittivity_along_a_b_c": {"PBEsol on the r²SCAN+rVV10 structure": [5.59, 5.14, 5.07], "PBEsol": [5.61, 5.13, 5.1], "LDA": [5.58, 5.11, 5.03]}, "normal to the layers": {"static_permittivity's_numerical_range": {"r²SCAN+rVV10": [13.6, 13.6], "PBEsol": [13.9, 14.0], "LDA": [13.4, 13.5]}, "permittivity_between_fields_of_±1_MV_per_cm": {"r²SCAN+rVV10": 13.6, "PBEsol": 13.9, "LDA": 13.5}, "polarisation_gained_in_each_field_uC_per_cm2": {"r²SCAN+rVV10": [1.12, 1.12], "PBEsol": [1.15, 1.15], "LDA": [1.1, 1.1]}, "energy_stored_in_each_field_J_per_cm3": {"r²SCAN+rVV10": [0.56, 0.56], "PBEsol": [0.57, 0.57], "LDA": [0.55, 0.55]}}, "soft_mode_along_a_b_c_per_cm": {"r²SCAN+rVV10": [115, 42, 404], "PBEsol": [105, 36, 394], "LDA": [127, 41, 406]}, "its_share_of_the_ions'_permittivity": {"r²SCAN+rVV10": [0.7, 0.46, 0.92], "PBEsol": [0.72, 0.58, 0.86], "LDA": [0.58, 0.41, 0.85]}, "the_cell's_lowest_and_highest_optical_vibration_per_cm": {"PBEsol": [36, 784]}, "gap_eV": {"r²SCAN+rVV10": 2.51, "PBEsol": 2.13, "LDA": 2.11, "HSE06": 3.65, "dielectric-dependent hybrid": 3.84}, "dielectric-dependent_hybrid's_share_of_exact_exchange": 0.19, "space_group": {"r²SCAN+rVV10": "Pmma", "PBEsol": "Pmma", "LDA": "Pmma"}, "a_b_c_A": {"r²SCAN+rVV10": [3.835, 3.9, 10.009], "PBEsol": [3.828, 3.907, 10.09], "LDA": [3.797, 3.873, 10.016]}, "angles_deg": {"r²SCAN+rVV10": [90.0, 90.0, 90.0], "PBEsol": [90.0, 90.0, 90.0], "LDA": [90.0, 90.0, 90.0]}, "volume_per_formula_unit_A3": {"r²SCAN+rVV10": 37.43, "PBEsol": 37.73, "LDA": 36.82}, "mean_polar_shift_of_Ti_along_a_b_c_A": {"r²SCAN+rVV10": [0.0, 0.0, 0.0], "PBEsol": [0.0, 0.0, 0.0], "LDA": [0.0, 0.0, 0.0]}, "what_explains_them_in_r²SCAN+rVV10": {"by_element": {"Sn": {"mean_bond_A": 2.036, "shortest_bond_A": 1.995, "coordination": 5.9, "largest_shift_A": 0.06, "mean_PBEsol_born_charge_along_a_b_c_e": [3.98, 4.14, 4.91]}, "Ti": {"mean_bond_A": 1.968, "shortest_bond_A": 1.922, "coordination": 6.0, "largest_shift_A": 0.12, "mean_PBEsol_born_charge_along_a_b_c_e": [6.62, 6.09, 4.8]}, "O": {"largest_shift_A": 0.19, "mean_PBEsol_born_charge_along_a_b_c_e": [-2.65, -2.56, -2.43]}}, "framework's_bonds": {"ideal": 48, "lost": 0, "new": 0}, "valence_edge": {"over_the_mean_potential_at_the_oxygen_cores_eV": 122.31, "elements'_shares": {"O": 0.95}}, "conduction_edge": {"over_the_mean_potential_at_the_oxygen_cores_eV": 124.82, "elements'_shares": {"Ti": 0.98}}}, "changes": {"from": "anatase TiO₂, stress-free", "1000 over the mean static permittivity": {"r²SCAN+rVV10": -1.3, "PBEsol": -3.8, "LDA": 2.2, "methods_agree_on_the_sign": "no"}, "the gap, in eV": {"r²SCAN+rVV10": -0.04, "PBEsol": -0.01, "LDA": 0.0, "HSE06": -0.04, "dielectric-dependent hybrid": 0.34, "methods_agree_on_the_sign": "no"}}, "r²SCAN+rVV10_structure": {"cell_A": [[3.835, 3.9, 0.0], [3.835, -3.9, 0.0], [-0.001, 0.0, -10.009]], "fractional_positions": {"Sn": "0.0000 0.5000 0.5063; 0.5000 0.0000 0.5063; 0.2500 0.2500 0.2437; 0.7500 0.7500 0.2437", "Ti": "0.0000 0.0000 0.9882; 0.2500 0.7500 0.7618; 0.7500 0.2500 0.7618; 0.5000 0.5000 0.9882", "O": "0.0000 0.5000 0.2959; 0.0000 0.5000 0.7193; 0.0000 0.0000 0.7961; 0.5000 0.0000 0.2959; 0.2500 0.2500 0.0307; 0.2500 0.2500 0.4541; 0.5000 0.0000 0.7193; 0.0000 0.0000 0.1886; 0.2500 0.7500 0.5614; 0.2500 0.7500 0.9539; 0.5000 0.5000 0.7961; 0.7500 0.2500 0.5614; 0.7500 0.7500 0.0307; 0.7500 0.7500 0.4541; 0.7500 0.2500 0.9539; 0.5000 0.5000 0.1886"}}, "run_times": ["a search with the learned potential PET-MAD, 3 runs (24 atoms): 56 to 84 s each on 16 vCPUs (AMD EPYC).", "PBEsol relaxation in VASP, 6 runs (24 atoms): 154 to 585 s each on 16 vCPUs (AMD EPYC, Intel Xeon).", "PBEsol forces on displaced atoms in VASP, 3 runs (24 atoms): 558 to 1,277 s each on 16 vCPUs (AMD EPYC).", "r²SCAN+rVV10 relaxation in VASP, 4 runs (24 atoms): 640 to 1,258 s each on 16 vCPUs (AMD EPYC, Intel Xeon).", "PBEsol permittivity and Born charges by perturbation theory in VASP, 4 runs (24 atoms): 833 to 1,533 s each on 16 vCPUs (AMD EPYC).", "r²SCAN+rVV10 forces on displaced atoms in VASP, 5 runs (24 atoms): 772 to 1,434 s each on 16 vCPUs (AMD EPYC, Intel Xeon).", "r²SCAN+rVV10 relaxation under constant forces in VASP (24 atoms): 423 s on 16 vCPUs (Intel Xeon).", "r²SCAN+rVV10 levels on a fine mesh in VASP (24 atoms): 668 s on 16 vCPUs (AMD EPYC).", "PBEsol relaxation under constant forces in VASP (24 atoms): 186 s on 16 vCPUs (AMD EPYC).", "PBEsol levels on a fine mesh in VASP, 4 runs (24 atoms): 229 to 277 s each on 16 vCPUs (AMD EPYC, Intel Xeon).", "LDA relaxation in VASP, 3 runs (24 atoms): 190 to 320 s each on 16 vCPUs (AMD EPYC, Intel Xeon).", "LDA forces on displaced atoms in VASP, 4 runs (24 atoms): 155 to 730 s each on 16 vCPUs (AMD EPYC).", "LDA permittivity and Born charges by perturbation theory in VASP (24 atoms): 830 s on 16 vCPUs (AMD EPYC).", "LDA relaxation under constant forces in VASP (24 atoms): 160 s on 16 vCPUs (AMD EPYC).", "LDA levels on a fine mesh in VASP (24 atoms): 255 s on 16 vCPUs (AMD EPYC).", "HSE06 single point in VASP, 3 runs (24 atoms): 485 to 1,297 s each on 32 vCPUs (AMD EPYC, Intel Xeon).", "dielectric-dependent hybrid single point in VASP (24 atoms): 605 s on 32 vCPUs (Intel Xeon)."]}